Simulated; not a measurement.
{"material": "amorphous SiO₂/largely crystalline HfO₂ with an oxide layer of 75% Dy and 25% Gd", "family": "dipole layers between amorphous silica and largely crystalline hafnia", "design": {"dopant": "Gd", "codopant": "Dy", "share": 75}, "added_cations_1e14_per_cm2": {"Dy": 5.44, "Gd": 1.81}, "method": "Learned potentials made this structure. NEP89 quenched the two films, and PET-MAD relaxed them, and then, with every mass set to 25 u, melted the middle of the stack at 5000 K, held it at 3200 K for 4.5 ps, cooled it to 1400 K in 9 ps and then to 100 K, and relaxed it. r²SCAN in VASP at 420 eV (PAW, Γ point, dipole correction) then relaxed it for up to 12 steps, towards 0.12 eV/Å. Atoms tagged 0 stayed where the potentials put them, and those tagged 2 moved as one body. A threshold shift is the vacuum step of a blank, which is the same stack with a layer of HfO₂, less this stack's. The learned potential is poor for open 4f shells, so it melted Y in place of Dy, and only the DFT relaxation tells the two apart. There Dy is trivalent, with its 4f electrons held in the core, so their levels are left out of the gap. The learned potential is poor for open 4f shells, so it melted Y in place of Gd, and only the DFT relaxation tells the two apart. There Gd is trivalent, with its 4f electrons held in the core, so their levels are left out of the gap. Our DFT code has no PAW file of Eu, Gd or Yb with 4f in the core, so VASP calculated these cells. The undoped ones are our DFT code's.", "check_against_measurements": "This method missed its check: for six elements, differences between mean shifts were 0.32 V off, where 0.25 was allowed and predicting no change gives 0.44. That supports a large change's direction, and not its size. The other quantities are unchecked. Measured with Dy alone, in other stacks: about −0.25 V from a 1 nm cap, of which an unknown share reached the interface (Van Elshocht et al., Journal of Vacuum Science and Technology B 27, 209, 2009). Measured with Gd alone, in other stacks: about −0.35 V from a cap of unknown dose, though +0.11 V without the gate's silicon overlayer (Caraveo-Frescas et al., Applied Physics Letters, 2012).", "limits": "There is no silicon channel, gate metal or fixed charge, and the layer was put at the interface by hand. The potentials have no explicit long-range electrostatics. PET-MAD's energies favour large dipoles more than r²SCAN's do, so it probably exaggerates differences between layers. The slab's free faces can set its gap. The melt's height is fixed by an assumed volume for each oxide, which the added thickness mostly repeats.", "note": "This is one small glass. Its step scatters from glass to glass by 0.6 to 1.2 V, depending on the layer, so only the mean of many is a prediction. A state's shares are of its weight inside VASP's PAW spheres, and another division would give other shares.", "caution": "Some of these results are doubtful; see the notes after them.", "zero_of_the_shifts": "The blank only adds HfO₂ to HfO₂, which should shift nothing, yet its vacuum step lies 0.26 ± 0.05 V from that of the stack with no layer, for an unknown cause. So the zero of these shifts is unsure by about that much, and those from the blank were mostly more negative than the measured ones.", "threshold_shift_of_all_cells_V": {"mean": -0.451, "standard_error": 0.075, "cells": 128, "mean_from_the_stack_with_no_layer": -0.186}, "r2SCAN": {"vacuum_step_hafnia_less_silica_eV": -0.661, "slab_gap_eV": 3.734, "highest_filled_state_shares": {"O": 0.92, "Si": 0.0, "Hf": 0.03, "Dy": 0.04, "Gd": 0.0}, "lowest_empty_state_shares": {"O": 0.54, "Si": 0.44, "Hf": 0.0, "Dy": 0.0, "Gd": 0.01}, "threshold_shift_V": -0.106, "largest_force_left_eV_per_angstrom": 0.06, "dopants": {"Dy": {"effective_coordination_number": 5.48, "oxygen_bond_angstrom": 2.277, "share_of_its_oxygens_on_Si": 0.3, "share_of_its_oxygens_on_Hf": 0.81}, "Gd": {"effective_coordination_number": 5.62, "oxygen_bond_angstrom": 2.303, "share_of_its_oxygens_on_Si": 0.8, "share_of_its_oxygens_on_Hf": 0.2}}, "Si_O_Si_bridges": 41, "oxygens_on_one_Si": 14, "O_O_bonds": 0}, "structure_from_the_learned_potentials": {"cell_angstrom": [10.5, 10.5, 29.0], "elements": "O Si Si O O Si Si O O Si O O O O O O Si Si O O O O O Si O O O O O Si O O Si Si Si O O O O O Si O Si O O Si O Si O O O O O O Si Si Si O Si O Si O O O O O Si Si Si O O O O O Hf O O O O O Hf O Hf O Hf O O O O Hf O O O O O Hf O Hf Hf O Hf O O Hf Hf O O O O Hf O O Hf O O Hf Hf O Hf Hf O Hf Hf O O O Hf O O O O Hf O Hf O O Hf Hf O O O O O O O O Dy Gd Dy Dy O O O O Gd O O O Dy Dy O O O Dy", "tags": "10001001011011011111001100001111101001110010110010011001110010110010011122221221212122121122222112222121121211221221121211111121211221122211111111111111111111111111", "positions_angstrom": [[9.673, 0.724, 12.116], [0.858, 0.258, 6.445], [0.683, 7.931, 6.097], [0.767, 7.976, 7.727], [7.716, 2.218, 13.059], [5.648, 7.048, 6.351], [1.409, 3.101, 6.51], [4.576, 6.315, 12.646], [6.904, 7.275, 5.299], [5.109, 3.869, 15.309], [9.305, 9.304, 16.756], [8.52, 2.298, 7.972], [4.578, 1.464, 12.1], [3.476, 0.257, 10.105], [2.857, 6.079, 7.816], [1.867, 0.366, 12.195], [0.786, 5.561, 11.23], [4.343, 1.6, 10.467], [8.388, 8.115, 10.672], [2.583, 8.544, 9.162], [10.346, 3.455, 6.252], [1.143, 9.414, 5.563], [3.922, 4.051, 14.228], [0.627, 1.38, 11.908], [4.306, 6.373, 5.695], [8.108, 4.556, 6.751], [7.948, 8.412, 7.384], [8.141, 2.042, 5.499], [7.244, 10.411, 11.706], [7.264, 2.422, 9.177], [2.058, 1.454, 16.05], [1.725, 6.553, 10.35], [5.326, 6.746, 11.329], [8.178, 8.204, 5.763], [7.109, 9.077, 10.817], [1.36, 10.481, 7.968], [1.685, 6.778, 5.569], [3.308, 2.846, 10.156], [6.502, 9.463, 9.381], [1.188, 5.502, 12.798], [8.206, 0.493, 6.053], [6.148, 6.028, 7.5], [1.938, 2.92, 16.765], [6.993, 0.261, 7.148], [5.011, 5.068, 16.404], [2.438, 9.773, 10.981], [1.627, 2.932, 8.097], [8.802, 3.104, 6.576], [0.78, 9.515, 10.386], [5.395, 8.51, 7.081], [6.852, 3.969, 9.002], [8.154, 2.045, 10.456], [4.389, 6.69, 9.974], [9.749, 0.4, 6.567], [2.838, 5.842, 6.222], [1.729, 2.95, 9.709], [8.318, 6.473, 10.521], [6.823, 6.044, 11.057], [6.639, 9.308, 7.816], [1.596, 1.596, 5.877], [8.176, 1.275, 11.877], [2.412, 4.269, 5.937], [5.907, 8.31, 11.605], [5.751, 1.751, 9.562], [9.667, 7.594, 5.573], [8.064, 9.692, 5.058], [2.911, 6.939, 9.286], [0.899, 9.18, 8.818], [7.376, 5.182, 8.068], [8.398, 6.065, 8.954], [0.824, 1.772, 10.344], [1.0, 4.217, 10.371], [4.596, 6.541, 22.131], [4.266, 8.29, 23.942], [3.117, 10.041, 23.516], [7.074, 4.791, 23.895], [8.409, 4.891, 19.976], [9.519, 8.294, 23.939], [7.117, 10.044, 21.936], [0.731, 4.734, 20.188], [0.453, 1.291, 22.409], [2.461, 7.886, 15.284], [5.71, 4.79, 22.417], [5.913, 8.219, 20.313], [3.12, 3.04, 23.513], [1.822, 4.796, 23.892], [6.941, 7.297, 15.379], [7.123, 6.535, 21.934], [9.097, 10.373, 19.146], [7.366, 9.896, 19.876], [4.593, 3.041, 22.123], [4.592, 10.044, 22.131], [9.844, 6.544, 22.126], [1.821, 1.291, 23.882], [9.518, 4.796, 23.942], [1.946, 10.157, 19.765], [7.264, 1.019, 16.872], [8.373, 6.541, 23.519], [5.708, 1.293, 22.42], [9.516, 1.287, 23.937], [8.371, 3.042, 23.524], [8.714, 2.789, 18.591], [1.868, 3.045, 21.929], [2.023, 2.956, 19.776], [4.67, 8.187, 18.63], [7.123, 3.042, 21.938], [3.185, 4.663, 19.958], [9.844, 3.045, 22.134], [3.243, 1.236, 19.406], [9.902, 8.366, 18.462], [9.838, 10.041, 22.121], [7.077, 8.291, 23.888], [7.236, 3.185, 19.798], [1.868, 10.038, 21.929], [1.872, 6.541, 21.929], [4.585, 4.849, 18.52], [7.326, 6.534, 19.8], [4.262, 1.296, 23.942], [7.207, 5.76, 16.402], [3.12, 6.54, 23.517], [0.806, 2.878, 17.97], [7.201, 1.878, 15.031], [1.963, 6.551, 19.767], [5.971, 6.486, 18.221], [0.613, 6.685, 18.302], [0.699, 8.37, 20.245], [0.459, 4.795, 22.415], [0.896, 2.53, 13.032], [1.824, 8.293, 23.886], [5.907, 3.276, 18.284], [3.213, 8.528, 19.916], [8.371, 10.04, 23.518], [7.074, 1.295, 23.897], [2.473, 9.647, 16.067], [6.287, 9.509, 18.188], [4.264, 4.787, 23.936], [0.457, 8.295, 22.411], [5.706, 8.292, 22.417], [1.484, 3.959, 15.608], [5.068, 2.258, 15.674], [5.869, 4.862, 20.269], [6.338, 1.243, 20.083], [8.504, 8.149, 20.01], [3.231, 3.323, 17.694], [6.59, 0.009, 14.454], [9.207, 2.105, 15.401], [9.847, 4.791, 18.298], [2.947, 1.988, 13.89], [7.276, 9.291, 16.152], [5.123, 1.259, 17.868], [3.426, 6.584, 18.302], [1.171, 9.769, 17.903], [8.447, 6.674, 17.956], [3.504, 10.455, 14.523], [4.952, 9.928, 13.009], [3.964, 9.639, 17.33], [6.726, 4.014, 15.0], [3.271, 8.802, 11.926], [2.93, 6.148, 13.988], [9.559, 1.144, 17.443], [9.656, 5.902, 11.236], [9.045, 4.933, 16.083], [0.808, 1.322, 20.32], [10.1, 3.831, 14.499]]}, "structure_after_r2SCAN": {"cell_angstrom": [10.5, 10.5, 29.0], "elements": "O Si Si O O Si Si O O Si O O O O O O Si Si O O O O O Si O O O O O Si O O Si Si Si O O O O O Si O Si O O Si O Si O O O O O O Si Si Si O Si O Si O O O O O Si Si Si O O O O O Hf O O O O O Hf O Hf O Hf O O O O Hf O O O O O Hf O Hf Hf O Hf O O Hf Hf O O O O Hf O O Hf O O Hf Hf O Hf Hf O Hf Hf O O O Hf O O O O Hf O Hf O O Hf Hf O O O O O O O O Dy Gd Dy Dy O O O O Gd O O O Dy Dy O O O Dy", "tags": "10001001011011011111001100001111101001110010110010011001110010110010011122221221212122121122222112222121121211221221121211111121211221122211111111111111111111111111", "positions_angstrom": [[9.706, 0.551, 11.988], [0.858, 0.258, 6.445], [0.683, 7.931, 6.097], [0.767, 7.976, 7.727], [7.858, 2.192, 12.932], [5.648, 7.048, 6.351], [1.409, 3.101, 6.51], [4.565, 6.248, 12.639], [6.904, 7.275, 5.299], [5.242, 3.793, 15.012], [9.572, 9.262, 16.389], [8.52, 2.298, 7.972], [4.669, 1.339, 11.97], [3.526, 0.186, 9.954], [2.857, 6.079, 7.816], [1.948, 0.294, 12.045], [0.802, 5.495, 11.211], [4.378, 1.517, 10.362], [8.426, 8.035, 10.642], [2.602, 8.515, 9.194], [10.346, 3.455, 6.252], [1.143, 9.414, 5.563], [4.057, 3.882, 13.924], [0.646, 1.231, 11.769], [4.306, 6.373, 5.695], [8.108, 4.556, 6.751], [7.948, 8.412, 7.384], [8.141, 2.042, 5.499], [7.279, 10.328, 11.654], [7.262, 2.412, 9.14], [2.055, 1.464, 15.767], [1.716, 6.489, 10.313], [5.338, 6.654, 11.328], [8.178, 8.204, 5.763], [7.145, 8.988, 10.786], [1.36, 10.481, 7.968], [1.685, 6.778, 5.569], [3.301, 2.759, 10.151], [6.513, 9.42, 9.378], [1.209, 5.423, 12.774], [8.206, 0.493, 6.053], [6.148, 6.028, 7.5], [2.052, 2.944, 16.444], [6.993, 0.261, 7.148], [5.038, 5.058, 16.025], [2.534, 9.659, 10.847], [1.627, 2.932, 8.097], [8.802, 3.104, 6.576], [0.784, 9.443, 10.379], [5.395, 8.51, 7.081], [6.852, 3.969, 9.002], [8.155, 1.946, 10.379], [4.405, 6.615, 9.963], [9.749, 0.4, 6.567], [2.838, 5.842, 6.222], [1.73, 2.883, 9.694], [8.334, 6.394, 10.524], [6.842, 5.948, 11.048], [6.639, 9.308, 7.816], [1.596, 1.596, 5.877], [8.23, 1.173, 11.788], [2.412, 4.269, 5.937], [5.963, 8.197, 11.564], [5.752, 1.729, 9.44], [9.667, 7.594, 5.573], [8.064, 9.692, 5.058], [2.928, 6.893, 9.297], [0.899, 9.18, 8.818], [7.376, 5.182, 8.068], [8.424, 6.035, 8.944], [0.801, 1.672, 10.216], [1.01, 4.134, 10.385], [4.738, 6.507, 21.732], [4.408, 8.256, 23.543], [3.26, 10.007, 23.118], [7.217, 4.757, 23.497], [8.517, 4.886, 19.546], [9.661, 8.26, 23.541], [7.26, 10.01, 21.538], [0.863, 4.721, 19.826], [0.596, 1.257, 22.011], [2.587, 7.811, 15.17], [5.852, 4.756, 22.019], [6.035, 8.178, 19.923], [3.262, 3.006, 23.115], [1.965, 4.762, 23.494], [7.011, 7.295, 15.024], [7.266, 6.501, 21.536], [9.209, 10.296, 18.778], [7.483, 9.851, 19.494], [4.736, 3.007, 21.724], [4.734, 10.009, 21.733], [9.987, 6.51, 21.728], [1.963, 1.257, 23.484], [9.66, 4.762, 23.544], [2.148, 10.134, 19.426], [7.489, 0.953, 16.672], [8.516, 6.507, 23.121], [5.851, 1.259, 22.022], [9.658, 1.253, 23.539], [8.514, 3.008, 23.126], [8.894, 2.742, 18.294], [2.01, 3.011, 21.531], [2.155, 2.931, 19.428], [4.776, 8.137, 18.27], [7.266, 3.007, 21.539], [3.321, 4.608, 19.594], [9.986, 3.011, 21.735], [3.398, 1.234, 19.087], [10.037, 8.342, 18.144], [9.98, 10.007, 21.722], [7.219, 8.256, 23.489], [7.379, 3.158, 19.414], [2.01, 10.004, 21.53], [2.015, 6.506, 21.531], [4.71, 4.798, 18.166], [7.442, 6.523, 19.417], [4.405, 1.261, 23.543], [7.286, 5.774, 16.063], [3.262, 6.506, 23.119], [0.939, 2.935, 17.656], [7.372, 1.86, 14.892], [2.086, 6.51, 19.403], [6.085, 6.438, 17.83], [0.738, 6.661, 17.95], [0.842, 8.334, 19.877], [0.601, 4.761, 22.016], [0.89, 2.425, 12.844], [1.967, 8.259, 23.488], [6.073, 3.265, 17.896], [3.35, 8.464, 19.579], [8.514, 10.006, 23.12], [7.216, 1.261, 23.498], [2.503, 9.598, 15.857], [6.395, 9.438, 17.813], [4.407, 4.753, 23.538], [0.6, 8.26, 22.013], [5.848, 8.258, 22.019], [1.633, 4.039, 15.308], [5.26, 2.197, 15.441], [5.999, 4.837, 19.888], [6.47, 1.208, 19.687], [8.62, 8.119, 19.673], [3.382, 3.281, 17.333], [6.769, 0.002, 14.3], [9.37, 2.157, 15.208], [9.965, 4.78, 17.93], [2.998, 1.912, 13.614], [7.527, 9.232, 15.884], [5.273, 1.199, 17.571], [3.555, 6.528, 17.97], [1.27, 9.792, 17.626], [8.541, 6.74, 17.576], [3.562, 10.411, 14.382], [5.055, 9.824, 12.958], [3.993, 9.645, 17.121], [6.859, 3.993, 14.754], [3.366, 8.726, 11.819], [2.968, 5.948, 14.055], [9.806, 1.12, 17.17], [9.666, 5.805, 11.234], [9.132, 4.969, 15.766], [0.951, 1.277, 19.924], [10.19, 3.87, 14.208]]}, "notes_on_the_results": {"known_limit": "Where our DFT code holds a lanthanide's 4f shell in the core, it uses pslibrary's PAW files with an added f projector. That projector was set by agreement with VASP, so a repeat in VASP isn't wholly independent. "}, "run_times": ["melt and quench of 2 cells with the learned potential PET-MAD, 64 runs (164 atoms): 3,601 to 6,739 s each on 4 vCPUs (AMD EPYC).", "r²SCAN relaxation in VASP, 128 runs (164 atoms): 1,107 to 6,938 s each on 16 vCPUs (AMD EPYC, Intel Xeon).", "HSE06 single point in VASP, 4 runs (164 atoms): 1,391 to 2,169 s each on 16 vCPUs (AMD EPYC, Intel Xeon)."]}